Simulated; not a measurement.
{"formula": "Yb2Au", "space_group": "Pnma", "property": "plasma frequency and Fermi velocity", "method": {"name": "r²SCAN", "program": "The DFT code and BoltzTraP2 26.3.1", "known_error": "In our tests on 28 metals, its plasma frequencies missed the measured ones by 13% in the median and were mostly too high, most of all in the magnets Fe and FeSn, at 1.7 and 2.6 times the measured."}, "notes": ["BoltzTraP2 interpolated the bands from 1962 irreducible k-points. The sums over the Fermi surface are at 300 K, without spin–orbit coupling. The plasma frequency is Drude's, unscreened. All electrons are taken to have one mean free path λ, which isn't calculated. Correlations that make electrons heavier are left out.", "The remaining notes are on the crystal's structure and ground state.", "r²SCAN binds trivalent Yb too weakly, by about 0.6 eV for each Yb atom beyond its usual error, and divalent YbCl₂ by 0.4, in our tests against measurement. It also puts Yb's filled 4f levels too high, which narrows the gap of a compound of divalent Yb or closes it."], "caution": "The crystal's structure or ground state is in some doubt; see the notes after the results.", "values": {"plasma_frequency_eV": 2.29, "rms_fermi_velocity_1e5_m_per_s": 2.36, "resistivity_times_mean_free_path_1e-16_ohm_m2": 24.7, "lowest_plasma_frequency_eV": 1.85, "highest_plasma_frequency_eV": 2.63, "resistivity_times_mean_free_path_along_best_axis_1e-16_ohm_m2": 20.0, "resistivity_times_mean_free_path_along_worst_axis_1e-16_ohm_m2": 32.6}, "structure": {"cell": {"a": 7.614, "b": 4.522, "c": 9.242}, "sites": [["Yb", "4c", 0.0249, 0.25, 0.1702], ["Yb", "4c", 0.1452, 0.25, 0.5691], ["Au", "4c", 0.2513, 0.25, 0.8803]], "relaxed_in": "r²SCAN", "starting_structure": "a calculated one from the Materials Project"}, "ground_state": {"method": "r²SCAN", "program": "dft", "energy_above_hull_meV_per_atom": 0, "magnetic_order": "none"}, "notes_on_the_results": {"notes": ["The plasma frequency is 2.63 eV along b, 2.33 along c and 1.85 along a, with a root mean square of 2.29. On their own k-mesh, these sums have 0.95 states per eV and atom at the Fermi level.", "The resistivity times λ is 20.0 × 10⁻¹⁶ Ω m² along b, 24.4 along c and 32.6 along a, with a harmonic mean of 24.7.", "The remaining notes are on the crystal's structure and ground state.", "Spin–orbit coupling takes the ground state's density of states at the Fermi level from 0.99 to 2.38 per eV per atom. So large a change may come from a sharp peak, and is then unreliable."]}, "run_times": {"this_property": ["r²SCAN single point with band energies, 13 runs (12 atoms, 144 k-points): from 14 s (bands at 54 k-points) to 46 s (bands at 491 k-points) on 16 vCPUs (AMD EPYC), summing to 7.0 min.", "BoltzTraP2, band interpolation and Boltzmann transport, 5 runs (12 atoms, 59 bands): from 8 s (54 irreducible k-points) to 54 s (1,962 irreducible k-points) on 4 vCPUs (AMD EPYC), summing to 99 s.", "Together these used 2.0 vCPU-hours."]}}